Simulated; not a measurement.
{"material": "amorphous As₂₈Ge₁₇Se₅₅", "nominal_atomic_percent": {"As": 28.0, "Ge": 17.0, "Se": 55.0}, "how_its_cells_were_made": "A learned potential (a NEP) cooled 6 melts of about 100 atoms (starting temperature 1200 K) at 0.7 K/ps, under 0.3 GPa, and another, PET-MAD, annealed them. VASP, in r²SCAN+rVV10 without spin, then relaxed each glass's atoms and volume at 0 K. The melts were cooled under a load, which was chosen to bring six trial glasses near their measured densities. So fast a quench leaves more disorder than a real glass has, and the composition may really crystallise or unmix.", "cell": "Number 4 of 6. One cell's values scatter about the glass's.", "atoms_in_the_cell": {"As": 28, "Ge": 17, "Se": 55}, "structure": {"method": "A learned potential's quench, last relaxed in r²SCAN+rVV10 by our DFT code.", "cubic_cell_side_angstrom": 14.428, "positions_angstrom": {"As": [[2.13, 2.75, 8.13], [11.56, 1.8, 5.41], [0.47, 3.81, 13.16], [3.29, 11.89, 9.11], [3.04, 0.34, 14.13], [8.81, 13.35, 9.55], [5.59, 11.94, 6.25], [7.49, 0.75, 8.54], [3.84, 2.54, 0.54], [9.01, 2.73, 8.56], [10.98, 12.12, 11.61], [4.37, 11.3, 4.14], [3.44, 13.43, 1.83], [5.8, 9.57, 3.01], [6.97, 3.68, 7.42], [13.27, 2.2, 0.04], [13.15, 7.08, 4.64], [13.02, 3.14, 10.14], [11.22, 1.88, 2.93], [12.64, 7.17, 12.41], [1.82, 4.34, 6.16], [7.88, 10.85, 2.35], [14.2, 10.43, 12.04], [0.91, 3.96, 9.89], [2.94, 10.17, 10.95], [8.83, 8.79, 3.45], [8.1, 9.58, 0.2], [6.09, 6.07, 9.91]], "Ge": [[6.11, 4.23, 2.71], [2.56, 13.15, 5.35], [11.73, 14.03, 0.39], [0.22, 8.85, 3.86], [2.95, 9.58, 5.15], [4.81, 14.06, 10.94], [6.53, 1.3, 3.11], [9.38, 11.46, 6.63], [11.72, 8.64, 5.93], [12.74, 8.18, 1.08], [10.06, 8.38, 8.45], [5.63, 8.24, 12.46], [8.33, 3.59, 5.35], [5.01, 5.59, 13.88], [10.47, 5.23, 10.61], [0.22, 1.46, 7.29], [3.23, 6.73, 7.54]], "Se": [[6.93, 8.72, 4.95], [12.29, 9.12, 8.21], [11.22, 8.6, 13.74], [5.89, 13.62, 2.32], [1.79, 3.85, 0.69], [3.69, 5.77, 9.64], [11.46, 5.09, 12.77], [5.14, 14.01, 13.31], [13.48, 2.65, 2.38], [0.82, 9.37, 10.13], [4.77, 3.45, 12.95], [8.75, 3.6, 10.79], [1.89, 11.33, 12.78], [13.29, 12.46, 11.07], [12.9, 1.16, 8.87], [4.63, 14.15, 6.34], [2.37, 7.91, 3.51], [5.87, 10.14, 13.81], [10.44, 13.24, 7.78], [8.38, 10.05, 8.27], [2.59, 13.97, 10.13], [6.18, 1.49, 10.4], [11.77, 6.74, 2.72], [11.45, 13.91, 2.72], [2.14, 0.22, 3.35], [3.97, 8.95, 7.27], [3.53, 7.24, 13.04], [7.68, 5.41, 3.98], [10.24, 14.37, 11.19], [8.04, 7.54, 1.5], [7.72, 12.44, 5.21], [14.0, 14.38, 14.15], [13.67, 10.09, 2.08], [10.8, 12.05, 14.05], [4.06, 5.25, 5.92], [9.87, 7.18, 6.41], [9.62, 7.48, 10.61], [5.62, 12.11, 9.84], [7.09, 6.45, 13.11], [10.67, 4.02, 5.62], [11.02, 10.75, 5.02], [0.73, 10.39, 5.58], [1.52, 2.33, 11.65], [6.04, 8.5, 10.12], [0.91, 6.32, 7.22], [7.09, 6.08, 7.71], [4.63, 5.79, 1.78], [14.32, 7.01, 14.16], [0.59, 13.66, 6.75], [10.97, 1.72, 13.96], [13.76, 2.78, 5.46], [7.24, 2.69, 1.3], [8.31, 1.27, 4.73], [4.88, 2.69, 4.07], [12.01, 4.93, 8.87]]}}, "density": {"method": "The volume that VASP's r²SCAN+rVV10 gave after the learned potential's quench.", "known_error": "It was about 4% under the measured density in 32 chalcogenide glasses and films.", "g_per_cm3": 4.24}, "thermal_conductivity": {"method": "Calculated by the harmonic theory of Allen and Feldman, in r²SCAN+rVV10 without spin, by our plane-wave PAW DFT code. That relaxed the cell's atoms again at its volume, to 0.003 eV/Å, and found its force constants by perturbation theory, at 300 eV and Γ. They were interpolated to 4×4×4 wavevectors. The long-ranged forces of the Born charges are left out in this cell, where the filled and empty levels at that k-point, which may be a defect's, lie within 0.5 eV, and the levels there are smeared by 0.05 eV. A mode's diffusivity sums its couplings to the others by the heat flux, and we gave that sum's delta function a Gaussian's standard deviation of 0.41 meV, which is four spacings of the lower half of the modes. The modes have Bose–Einstein statistics, and the structure is frozen at every temperature. Anharmonicity, the long free paths of sound waves, any electrons' heat and a film's interfaces are left out.", "known_error": "It usually reads low, and it failed its check on changes. For about 35 chalcogenide glasses and films at room temperature, it gave a median of about 0.75 of the measured value, and 0.6 to 1.15 for eight in ten. Most bulk selenides read about 0.7, as did Ge₂Sb₂Te₅, the best-measured film, while one laboratory's films and two Te-rich glasses mostly read high. It followed the changes among bulk Ge–Ga–Se glasses, but among like tellurides it did worse than assuming none. Other temperatures are unchecked, and many such glasses soften or crystallise below 600 K.", "at_300_k_w_per_m_k": 0.14, "along_x_y_and_z_at_300_k_w_per_m_k": [0.138, 0.117, 0.165], "by_temperature_w_per_m_k": {"100 K": 0.126, "150 K": 0.134, "200 K": 0.137, "250 K": 0.139, "300 K": 0.14, "400 K": 0.141, "500 K": 0.142, "600 K": 0.142}}, "run_times": ["r²SCAN+rVV10 relaxation, perturbation theory and Allen–Feldman sums in our DFT code (100 atoms): 929 s on 16 vCPUs (AMD EPYC)."]}